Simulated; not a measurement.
{"material": "amorphous Ta₂O₅", "defect": "Se in place of Ta", "method": "These results are calculated by density functional theory, in the hybrid HSE06 unless a key names another functional. The film is modelled by 6 periodic cells, with no surface, which were chosen from 8 for a low energy and a wide gap. First the learned potential PET-MAD-S 1.6 quenched them from the melt at about 70 K/ps, with springs to keep hot anions from pairing. r²SCAN then aged each by keeping whichever of over 100 local disturbances lowered it, and r²SCAN+rVV10 relaxed it to zero stress. Plain r²SCAN then relaxed its atoms once more. Each site is a random Ta atom of a cell. The film only relaxes about the defect, and isn't melted or annealed with it, so an impurity that was there during growth may be bonded otherwise. Our plane-wave PAW DFT code relaxed each charge at fixed volume and spin, first in r²SCAN (500 eV) from distorted starts and from the neighbouring charges' structures, and then in HSE06 (450 eV) from the best of those, at Γ. Spin–orbit coupling and zero-point motion are left out. Charged cells have Kumagai and Oba's correction, and vertical levels that of Gake et al., both in our own code, with the film's dielectric constants from perturbation theory in r²SCAN, at Γ in one to three of its cells.", "known_error": "In our tests, mostly on vacancies, H and main-group guests in oxides and nitrides, a site's thermodynamic level in HSE06 moved by 0.05 eV in VASP at the same structures (root mean square), by 0.2 in a cell four times as large, and by 0.2 with 60% more starts, which moved a mean of six sites by 0.1. Most hardly moved, and a few by 1 eV or more. Those starts moved HSE06's vertical levels by 0.4 eV, and formation energies in both HSE06 and r²SCAN by 0.2, apart from two sites in Si₃N₄. Where we compared them, HSE06's gaps of such cells lay from about 1.5 eV under measured ones (SiO₂ and AlN) to about 1 over (Nb₂O₅), so whether a level near an edge is in a real film's gap isn't settled.", "check_against_measurements": "In HSE06, eleven vertical levels in amorphous oxides were 0.9 eV from measured absorption, photoemission and detrapping energies (root mean square), which misses our bar of 0.6, though an absorption also has the attraction that these leave out. The error in a change was 1.2 eV, against 2.1 for predicting none. HSE06's thermodynamic levels in two silicate glasses failed against redox potentials in melts: under 80% of pairs were in order, and changes were worse than predicting none. A melt compensates each charge and these cells don't, and the errors follow the defect's charge, by about 1 eV for each unit.", "definitions": "A level is the Fermi level at which two relaxed charges are equal in energy, whatever barrier lies between them. A vertical level keeps the atoms of its first charge, and has no attraction between electron and hole. Each method's edges are its own highest filled and lowest empty levels of the same cell with nothing added. They can be tail states, and they and the film's own traps can lie on the miscoordinated atoms that a fast quench leaves. U is the level at which a charge gains an electron less that at which it loses one. It is given only at sites where every carrier is on or beside the defect, and the spin on the Se changes in both steps with no bond between anions made or broken, so its mean needn't be the difference of the mean levels. A carrier counts as spread if under about half of it lies in a sphere of 15 atoms' volume. So small a cell can't hold a shallow, hydrogen-like state. A state with no unpaired electron is spin-restricted. Each method has its own state of each charge, which is the lowest that it found, except that one with a spread carrier has to be 0.7 eV lower to count, and one with a carrier trapped elsewhere 0.5 eV. Charges that weren't tried can be lower, as the film itself can trap further carriers. A bond is any contact within 0.45 Å of the covalent radii's sum that no third atom bridges at over 80°. Formation energies have the Fermi level at the method's own valence edge, and exchange atoms with trigonal Se and bcc Ta. They leave out what the glass itself gained, where undoing the defect shows a gain. If the Se held all the change, its formal valence would be the charge plus 5. An atom's spin or share is that in its Voronoi cell.", "charges_tried": ["+1", "0", "−1"], "site": "3 of 6", "place_angstrom": [4.18, 3.25, 2.73], "bonds_of_the_Ta_that_was_there_in_r2scan": "O at 1.89, O at 1.94, O at 1.95, O at 2.04, O at 2.04, O at 2.08 Å", "the_host_cells_atoms_by_number_of_bonds_in_r2scan": {"O": {"2": 53, "3": 22}, "Ta": {"5": 11, "6": 16, "7": 3}}, "structure_before_relaxing_made_from_the_r2scan_host": {"lattice_angstrom": [[11.624, -0.407, 0.183], [-0.397, 11.579, -0.076], [0.184, -0.077, 10.814]], "positions_angstrom": {"O1": [2.91, 5.74, 5.23], "O2": [9.47, 3.87, 9.41], "O3": [9.46, 6.57, 5.04], "O4": [4.05, 11.35, 11.11], "O5": [1.87, 8.79, 4.01], "O6": [4.8, 4.68, 3.79], "O7": [8.58, 9.22, 6.25], "O8": [9.9, 10.97, 2.96], "O9": [0.18, 5.49, 5.6], "O10": [2.19, 9.93, 1.69], "O11": [-0.23, 8.32, 6.18], "O12": [9.39, 3.57, 1.46], "O13": [-0.16, 4.14, 3.32], "O14": [2.23, 11.22, 5.72], "O15": [3.24, 1.93, 1.43], "O16": [4.48, 6.99, 6.96], "O17": [4.44, 8.81, 9.88], "O18": [5.48, 8.97, 5.09], "O19": [1.56, 3.87, 1.14], "O20": [4.92, 6.21, 9.63], "O21": [5.24, 0.93, 8.6], "O22": [9.74, 9.31, 0.92], "O23": [8.48, 1.84, 3.33], "O24": [10.16, 2.31, 7.24], "O25": [7.59, 8.34, 3.46], "O26": [4.18, 1.59, 3.75], "O27": [10.09, -0.37, 7.92], "O28": [4.41, 3.44, 9.27], "O29": [1.49, 6.33, 2.96], "O30": [11.2, 1.51, 1.53], "O31": [-0.09, 6.08, 8.19], "O32": [5.13, 4.33, 6.66], "O33": [-0.27, 8.4, 2.58], "O34": [5.94, 2.55, 2.35], "O35": [7.23, 10.84, 2.43], "O36": [6.73, 3.68, 8.77], "O37": [1.76, 13.21, -1.05], "O38": [2.32, 7.27, 9.05], "O39": [6.88, 7.98, 7.79], "O40": [6.9, 8.16, 10.64], "O41": [7.65, 4.67, 3.51], "O42": [7.25, 4.02, 0.59], "O43": [9.58, 0.05, 10.85], "O44": [4.47, 10.83, 3.06], "O45": [11.07, 4.9, 0.4], "O46": [9.02, 6.4, 2.07], "O47": [0.69, 7.58, 11.17], "O48": [9.08, 4.74, 6.98], "O49": [2.39, 8.75, 6.8], "O50": [6.99, 10.84, 4.9], "O51": [8.37, 1.56, 9.04], "O52": [4.29, 4.05, 0.85], "O53": [3.9, 2.04, 6.41], "O54": [9.53, 7.35, 7.84], "O55": [-0.35, 10.74, 5.89], "O56": [5.95, 5.96, 11.87], "O57": [0.88, 0.93, 7.91], "O58": [3.18, -1.08, 8.9], "O59": [7.08, 11.04, 7.51], "O60": [3.07, 7.34, 1.13], "O61": [5.25, 8.53, 2.11], "O62": [0.72, -0.31, 0.19], "O63": [7.61, 5.75, 9.79], "O64": [0.04, 9.92, 8.49], "O65": [0.96, 2.04, 5.49], "O66": [4.92, 9.73, 7.63], "O67": [6.52, 6.42, 5.03], "O68": [2.02, 0.41, 3.39], "O69": [6.92, -0.78, 10.13], "O70": [1.96, 4.55, 9.61], "O71": [7.03, 2.34, 6.74], "O72": [9.84, 0.5, 5.37], "O73": [8.9, 9.35, 9.11], "O74": [9.72, 6.78, 10.38], "O75": [2.49, 3.43, 3.85], "Ta76": [10.29, 7.63, 1.27], "Ta77": [10.3, 11.22, 1.13], "Ta78": [0.98, 6.12, 9.67], "Ta79": [8.75, 0.09, 3.91], "Ta80": [5.81, 4.73, 10.26], "Ta81": [4.82, 5.68, 5.52], "Ta82": [10.14, 9.24, 7.38], "Ta83": [10.43, 6.03, 6.7], "Ta84": [1.26, 9.54, 5.57], "Ta85": [11.37, 3.35, 1.74], "Ta86": [1.44, 5.05, 4.26], "Ta87": [9.15, 4.9, 10.83], "Ta88": [5.32, 2.56, 7.62], "Ta89": [5.12, -0.74, 9.55], "Ta90": [1.64, 8.18, 2.1], "Ta91": [2.95, 3.08, 10.59], "Ta92": [7.98, 7.63, 9.27], "Ta93": [4.91, 7.6, 0.51], "Ta94": [6.03, 9.7, 3.36], "Ta95": [8.53, -0.27, 9.2], "Ta96": [7.65, 3.27, 2.39], "Ta97": [1.54, -0.26, 9.19], "Ta98": [6.67, 9.5, 6.53], "Ta99": [2.67, 1.37, 5.02], "Ta100": [3.47, 0.06, 2.2], "Ta101": [11.16, 0.83, 6.7], "Ta102": [8.04, 6.6, 3.88], "Ta103": [8.47, 3.08, 7.84], "Ta104": [3.69, 8.22, 8.07], "Se105": [4.18, 3.25, 2.73]}}, "gap_in_hse06_ev": 4.79, "gap_in_r2scan_ev": 3.71, "levels": [{"charges": "+1/0", "above_valence_edge_in_hse06_ev": 2.36, "below_conduction_edge_in_hse06_ev": 2.43, "above_valence_edge_in_r2scan_ev": 1.47, "notes_on_hse06": ["Here the spin changes on the atoms beside the Se, and hardly on the Se itself."]}, {"charges": "0/−1", "above_valence_edge_in_hse06_ev": 1.49, "below_conduction_edge_in_hse06_ev": 3.31, "above_valence_edge_in_r2scan_ev": 0.8, "notes_on_hse06": ["Here the spin changes on the atoms beside the Se, and hardly on the Se itself."]}, {"charges": "+1/−1", "above_valence_edge_in_hse06_ev": 1.92, "below_conduction_edge_in_hse06_ev": 2.87, "above_valence_edge_in_r2scan_ev": 1.14}], "vertical_levels": [{"from_charge": "+1", "to_charge": "0", "above_valence_edge_in_hse06_ev": 4.43, "below_conduction_edge_in_hse06_ev": 0.36}, {"from_charge": "0", "to_charge": "−1", "above_valence_edge_in_hse06_ev": 3.04, "below_conduction_edge_in_hse06_ev": 1.75}, {"from_charge": "−1", "to_charge": "0", "above_valence_edge_in_hse06_ev": 0.36, "below_conduction_edge_in_hse06_ev": 4.43}], "states_in_hse06": [{"charge": "+1", "unpaired_electrons": 0, "lowest_of_the_charges_tried_at_fermi_levels": "below 1.92 eV", "formation_energy_in_r2scan_ev": 8.09, "correction_included_in_hse06_ev": -0.04, "bonds_of_the_added_Se": "O at 1.66, O at 1.69, O at 1.71, O at 1.72, O at 1.88 Å", "unpaired_electrons_tried_in_either_method": [0], "starts": {"HSE06": 2, "r²SCAN": 12}, "largest_force_ev_per_angstrom": 0.04, "relaxed_positions_of_atoms_that_moved_over_0.15_angstrom": {"O1": [3.29, 5.89, 4.87], "O6": [5.57, 3.81, 3.01], "O8": [9.73, 10.99, 2.97], "O9": [0.45, 5.61, 5.65], "O10": [2.07, 9.87, 1.63], "O13": [-0.02, 4.21, 3.37], "O14": [2.2, 11.29, 5.52], "O15": [3.39, 1.91, 1.35], "O16": [4.33, 7.17, 7.24], "O18": [5.49, 8.75, 5.2], "O19": [1.49, 3.7, 1.05], "O23": [8.2, 1.78, 3.33], "O26": [4.43, 1.59, 3.48], "O29": [1.58, 6.25, 2.87], "O30": [11.08, 1.53, 1.7], "O32": [5.02, 4.47, 6.68], "O34": [6.11, 1.91, 1.55], "O35": [7.1, 10.72, 2.52], "O38": [2.2, 7.38, 9.12], "O41": [7.85, 4.59, 3.56], "O44": [4.33, 10.59, 3.18], "O49": [2.31, 8.89, 6.79], "O50": [6.88, 10.74, 4.96], "O52": [4.43, 3.84, 0.75], "O53": [4.04, 2.02, 6.25], "O62": [0.66, -0.16, 0.15], "O65": [0.97, 1.88, 5.46], "O67": [6.51, 6.25, 4.98], "O68": [2.14, 0.58, 3.24], "O75": [2.51, 3.41, 4.17], "Ta79": [8.61, 0.06, 3.95], "Ta81": [4.85, 6.06, 5.84], "Ta86": [1.59, 5.05, 4.28], "Ta94": [6.0, 9.52, 3.44], "Ta99": [2.72, 1.54, 4.85], "Ta100": [3.48, -0.21, 2.15], "Ta104": [3.46, 8.49, 8.24], "Se105": [4.73, 2.62, 2.15]}}, {"charge": "0", "unpaired_electrons": 1, "carriers": "on or beside the defect", "formation_energy_in_r2scan_ev": 9.56, "bonds_of_the_added_Se": "O at 1.69, O at 1.69, O at 1.75 Å", "atoms_with_most_spin": [{"atom": "O15", "spin": 0.81, "from_the_added_atom_angstrom": 2.6, "bonds": "Ta at 2.04, Ta at 2.23 Å"}], "unpaired_electrons_tried_in_either_method": [1], "starts": {"HSE06": 2, "r²SCAN": 16}, "largest_force_ev_per_angstrom": 0.019, "relaxed_positions_of_atoms_that_moved_over_0.15_angstrom": {"O1": [3.0, 5.98, 5.02], "O4": [4.1, 11.23, 11.04], "O6": [4.94, 4.63, 3.7], "O10": [2.04, 9.87, 1.77], "O14": [2.21, 11.18, 5.57], "O15": [3.29, 1.65, 1.18], "O16": [4.58, 6.85, 6.94], "O19": [1.57, 3.69, 1.12], "O20": [4.88, 6.34, 9.53], "O26": [4.5, 2.08, 4.31], "O28": [4.32, 3.64, 8.99], "O29": [1.5, 6.21, 2.86], "O32": [5.08, 4.22, 6.43], "O37": [1.9, 13.28, -1.18], "O49": [2.52, 8.7, 6.86], "O52": [4.41, 3.91, 0.53], "O53": [3.74, 1.92, 6.69], "O57": [0.75, 1.02, 7.99], "O58": [3.2, -0.88, 8.83], "O62": [0.77, -0.15, 0.2], "O65": [0.9, 1.81, 5.47], "O68": [2.45, 0.77, 3.31], "O75": [2.37, 3.44, 4.39], "Ta89": [5.14, -0.73, 9.38], "Ta90": [1.58, 8.02, 2.2], "Ta100": [3.49, -0.19, 2.04], "Ta104": [3.82, 8.03, 8.13], "Se105": [4.36, 3.19, 3.04]}}, {"charge": "−1", "unpaired_electrons": 0, "carriers": "on or beside the defect", "lowest_of_the_charges_tried_at_fermi_levels": "above 1.92 eV", "formation_energy_in_r2scan_ev": 10.36, "correction_included_in_hse06_ev": 0.13, "bonds_of_the_added_Se": "O at 1.69, O at 1.70, O at 1.75 Å", "unpaired_electrons_tried_in_either_method": [0, 2], "starts": {"HSE06": 1, "r²SCAN": 18}, "largest_force_ev_per_angstrom": 0.025, "relaxed_positions_of_atoms_that_moved_over_0.15_angstrom": {"O1": [3.03, 6.0, 5.02], "O4": [4.14, 11.09, 11.04], "O6": [5.02, 4.6, 3.82], "O10": [2.04, 9.94, 1.72], "O15": [3.37, 1.71, 1.19], "O19": [1.55, 3.67, 1.18], "O26": [4.45, 2.06, 4.27], "O28": [4.35, 3.5, 9.13], "O32": [5.04, 4.26, 6.56], "O37": [1.82, 13.26, -1.21], "O44": [4.51, 10.98, 3.01], "O52": [4.4, 4.0, 0.64], "O53": [3.74, 1.94, 6.68], "O58": [3.2, -0.94, 8.84], "O62": [0.74, -0.17, 0.16], "O65": [0.84, 1.84, 5.42], "O68": [2.39, 0.7, 3.37], "O70": [2.01, 4.61, 9.77], "O75": [2.36, 3.47, 4.39], "Ta89": [5.16, -0.77, 9.39], "Ta91": [3.06, 3.0, 10.71], "Ta100": [3.49, -0.08, 2.0], "Se105": [4.36, 3.23, 3.05]}}]}